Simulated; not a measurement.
{"film": "amorphous InGaZnO₄ of low density (5.24 g/cm³)", "defect": "one H in an oxygen vacancy", "method": "Plane-wave PAW DFT in VASP 6.6.1, with the potentials In_d, Ga_d_GW, Zn, O and H, at 450 eV, in a periodic amorphous cell of about 72 metal atoms, made self-consistent at the one k-point (¼, ¼, ¼). Each run begins with a rough one in PBEsol, which in a charged cell gives a BRMIX warning, as it starts from neutral atoms. Every run is a single point at a structure that r²SCAN relaxed in our DFT code, in a cell that a learned potential had quenched. A defect's structure is a minimum from a search about one site. It needn't be the lowest there, nor its charge the stable one. The cell has one defect for about 100 O, and a uniform background cancels any charge. Its O are matched to the perfect film's by the least movement, which also names any vacant site, and a distance from the defect is from the nearest of that site and its H. r²SCAN and LAK are meta-GGAs, and HSE06 is a screened hybrid. A hyperfine coupling, as ESR or ENDOR sees it, is between the cell's one unpaired electron and a nucleus, with the atoms at rest, scalar relativity and no spin–orbit coupling. It has an isotropic (Fermi contact) part and a dipolar one, and its principal values include both. The core's polarisation is included for O, and left out for the metals. The nuclear g-factors are 5.586 for ¹H, −0.758 for ¹⁷O, 1.231 for ¹¹⁵In, 1.344 for ⁶⁹Ga and 0.350 for ⁶⁷Zn, from PySCF's table. An atom's spin is that within its own sphere, so the atoms' spins add up to less than one, and H's small sphere holds only about 37% of a neutral H atom's. The spread is the share of the atoms over which the spin lies, by the participation ratio of their spins' sizes. The pattern's standard deviation is that in field of all the ESR lines together, resolved splittings included, from the couplings of all the cell's In, Ga and H, taken as those isotopes, over all directions, at a g of 2 and in a much greater field. It isn't one line's width, and where one nucleus gives most of it, ESR may see separate lines. In, Ga and Zn count as bonded to O within 2.65, 2.35 and 2.5 Å, and to H within 2.45, 2.2 and 2.25, and H to O within 1.3.", "film's_making": "The film is modelled by 8 cubic, periodic and stoichiometric cells of 168 atoms, with no surface and no hydrogen of their own. A learned potential cooled each from a melt, at 10 K/ps from 1,900 to 700 K, in a swollen box that it then released, which left it less dense, with wider voids. r²SCAN relaxed the cells to zero pressure, though a cube keeps a shear stress of about 1 GPa, and aged them: it put a vacancy (neutral, and +2) or a proton at each O, or a hydride beside each metal atom, relaxed, undid that and relaxed again, and kept any form that was over 0.04 eV lower with no O–O or metal–metal bond. A wider search can still find lower ones. A sputtered or ALD film isn't made so, and its structure may differ.", "known_errors": "Such a form is almost never the stable one, and many sites have none. Of about 2,100, 99% lay over the mean of the two neighbouring charges in HSE06, and a neutral H atom by 1.7 to 3.2 eV. In eight small radicals in r²SCAN, each element's largest principal values were on average within 3% of those of PySCF with all electrons. In another, whose spin lies in a p orbital of O, r²SCAN's isotropic part there was 50% too large, and HSE06's 4%. At a Zn with spin in its d shell, the core's term that is left out can exceed the isotropic coupling. In six defects' cells in r²SCAN, four k-points moved the largest isotropic coupling by at most 3%, though in three the gap closed, so a larger cell, which wasn't tried, might not hold the electron so. LAK's and HSE06's values are at r²SCAN's structure, and would differ at their own. No second code has repeated a film.", "lab_check": "Against the largest principal values at ten nuclei, of interstitial Zn in ZnSe, H in CaF₂, muonium in MgO and the radicals ZnH, GaO and InO, HSE06's median miss was 5%, with eight within 30%, which passes our bars of 15% and three quarters. r²SCAN's was 5%, and LAK's 6%. But the only Ga and In among them, in GaO and InO, were 46 and 68% too small in HSE06, 30 and 44% in r²SCAN, and 10 and 12% in LAK. We found no measured coupling of a vacancy, or in a film.", "series": "Hyperfine couplings: single H atoms in oxygen vacancies in amorphous InGaZnO₄ of low density (5.24 g/cm³)", "cell": {"name": "cell 8, site 117", "atoms_with_no_defect": "In24 Ga24 Zn24 O96", "side_Å": 13.34, "film's_density_g/cm³": 5.24}, "charge": "0", "hydrogen_is": "H on metal", "metals_about_the_vacant_site_in_the_perfect_film": "InZn2", "atoms_within_4_Å_of_the_defect_or_described_below,_by_their_numbers_in_this_cell,_xyz_in_Å": "the vacant site: -2.96 2.04 -1.19; H 167: 0.00 0.00 0.00; Zn 62: -1.48 -0.50 0.18; Zn 67: -3.95 1.15 0.09; In 7: -3.32 3.83 -0.86; O 86: -1.44 3.09 -0.46; In 4: 0.92 -0.90 -1.63; Zn 54: -4.15 1.35 -2.82; O 102: -2.94 -0.02 -2.09; Zn 59: -0.48 2.07 -1.75; O 141: -0.28 0.46 -2.70; O 93: 2.70 -0.58 -0.55; O 89: 0.61 -2.79 -0.79; O 134: -2.87 0.16 1.24; O 77: -2.21 -2.17 -0.55; O 160: -3.91 2.69 -4.22; O 149: -3.72 4.96 -2.64; O 143: -5.32 4.29 -0.39; O 106: -5.84 1.12 0.33; O 110: -5.69 0.18 -2.48; O 164: 2.45 1.70 -2.19; Ga 36: -3.73 -1.62 -1.45; Zn 63: -2.75 4.37 -4.19; O 125: -2.57 5.72 -0.14; Ga 32: 3.62 0.99 -0.92; In 9: -1.78 -0.48 -3.93", "about_this_form": ["A wider search in r²SCAN has since found a lower form at this site and charge."], "electrons": "one more than O²⁻, OH⁻, H⁻ and H₂ need", "spin's_spread": {"r²SCAN": 0.056, "LAK": 0.056, "HSE06": 0.05}, "atom_with_the_most_spin_in_its_sphere": {"r²SCAN": "O 86", "LAK": "O 86", "HSE06": "O 86"}, "nuclei,_which_are_any_H_and_the_atoms_with_the_most_spin_or_contact_density": [{"nucleus": "¹H of atom 167", "neighbours_(and_how_many_O_each_metal_has)": "Zn at 1.57 Å (2 O), In at 2.08 Å (4 O); nearest O at 2.75 and 2.81 Å", "spin_in_s,_p_and_d": {"r²SCAN": "0.001 0.000 0.000", "LAK": "0.001 0.000 0.000", "HSE06": "0.001 0.000 0.000"}, "isotropic_coupling_MHz": {"r²SCAN": 4.8, "LAK": 4.1, "HSE06": 3.9}, "principal_values_MHz": {"r²SCAN": [4.0, 4.4, 6.1], "LAK": [3.3, 3.6, 5.4], "HSE06": [3.0, 3.4, 5.2]}}, {"nucleus": "¹⁷O of atom 86", "neighbours_(and_how_many_O_each_metal_has)": "Zn at 1.91 Å (3 O), In at 2.06 Å (4 O), In at 2.29 Å (6 O)", "from_the_defect_Å": 1.98, "in_the_perfect_film": "Zn at 1.91 Å (4 O), In at 2.10 Å (5 O), In at 2.13 Å (6 O)", "moved_from_there_Å": 0.9, "spin_in_s,_p_and_d": {"r²SCAN": "0.008 0.125 0.000", "LAK": "0.008 0.127 0.000", "HSE06": "0.009 0.129 0.000"}, "isotropic_coupling_MHz": {"r²SCAN": -70, "LAK": -74, "HSE06": -69}, "principal_values_MHz": {"r²SCAN": [-46, -46, -118], "LAK": [-52, -53, -118], "HSE06": [-44, -45, -119]}}, {"nucleus": "⁶⁷Zn of atom 67", "neighbours": "O at 1.87 and 1.91 Å; nearest metal In at 2.91 Å", "from_the_defect_Å": 1.84, "in_the_perfect_film": "O at 1.92, 1.95, 1.95 and 2.20 Å; nearest metal Zn at 2.83 Å", "moved_from_there_Å": 0.21, "spin_in_s,_p_and_d": {"r²SCAN": "0.044 0.046 0.010", "LAK": "0.046 0.049 0.008", "HSE06": "0.047 0.047 0.009"}, "isotropic_coupling_MHz": {"r²SCAN": 202, "LAK": 201, "HSE06": 204}, "principal_values_MHz": {"r²SCAN": [192, 197, 217], "LAK": [190, 195, 217], "HSE06": [194, 199, 220]}}, {"nucleus": "¹¹⁵In of atom 7", "neighbours": "O at 2.06, 2.10, 2.15 and 2.16 Å; nearest metal Zn at 2.91 Å", "from_the_defect_Å": 1.86, "in_the_perfect_film": "O at 2.10, 2.10, 2.11, 2.18 and 2.19 Å; nearest metal Zn at 2.96 Å", "moved_from_there_Å": 0.38, "spin_in_s,_p_and_d": {"r²SCAN": "0.031 0.035 0.021", "LAK": "0.032 0.039 0.018", "HSE06": "0.038 0.037 0.022"}, "isotropic_coupling_MHz": {"r²SCAN": 944, "LAK": 928, "HSE06": 1049}, "principal_values_MHz": {"r²SCAN": [892, 904, 1036], "LAK": [873, 880, 1030], "HSE06": [993, 1000, 1155]}}, {"nucleus": "¹⁷O of atom 143", "neighbours_(and_how_many_O_each_metal_has)": "Ga at 1.82 Å (4 O), In at 2.10 Å (4 O), In at 2.12 Å (5 O)", "from_the_defect_Å": 3.36, "in_the_perfect_film": "Ga at 1.81 Å (4 O), In at 2.11 Å (5 O), In at 2.12 Å (5 O)", "moved_from_there_Å": 0.18, "spin_in_s,_p_and_d": {"r²SCAN": "0.006 0.056 0.000", "LAK": "0.006 0.057 0.000", "HSE06": "0.007 0.056 0.000"}, "isotropic_coupling_MHz": {"r²SCAN": -56.3, "LAK": -57.2, "HSE06": -58.7}, "principal_values_MHz": {"r²SCAN": [-45.4, -45.4, -78.0], "LAK": [-46.8, -47.0, -77.7], "HSE06": [-47.4, -47.5, -81.1]}}, {"nucleus": "⁶⁷Zn of atom 54", "neighbours": "O at 1.95, 1.96 and 1.97 Å; nearest metal Zn at 2.79 Å", "from_the_defect_Å": 2.14, "in_the_perfect_film": "O at 1.93, 2.01, 2.02 and 2.03 Å; nearest metal Zn at 2.92 Å", "moved_from_there_Å": 0.33, "spin_in_s,_p_and_d": {"r²SCAN": "0.008 0.016 0.012", "LAK": "0.005 0.016 0.013", "HSE06": "0.008 0.017 0.010"}, "isotropic_coupling_MHz": {"r²SCAN": 32.8, "LAK": 22.0, "HSE06": 34.8}, "principal_values_MHz": {"r²SCAN": [27.1, 29.9, 41.5], "LAK": [15.9, 18.8, 31.4], "HSE06": [29.2, 31.6, 43.5]}}, {"nucleus": "¹¹⁵In of atom 9", "neighbours": "O at 2.12, 2.12, 2.15, 2.16 and 2.23 Å; nearest metal Zn at 3.19 Å", "from_the_defect_Å": 3.91, "in_the_perfect_film": "O at 2.03, 2.04, 2.06 and 2.08 Å; nearest metal Zn at 3.27 Å", "moved_from_there_Å": 0.85, "spin_in_s,_p_and_d": {"r²SCAN": "0.002 0.001 0.001", "LAK": "0.002 0.001 0.000", "HSE06": "0.002 0.001 0.000"}, "isotropic_coupling_MHz": {"r²SCAN": 74.3, "LAK": 56.4, "HSE06": 62.4}, "principal_values_MHz": {"r²SCAN": [72.3, 72.5, 77.9], "LAK": [54.4, 54.6, 60.1], "HSE06": [60.4, 60.6, 66.1]}}], "ESR_pattern's_standard_deviation_mT": {"whole": {"r²SCAN": 97.8, "LAK": 95.9, "HSE06": 108.3}, "without_the_nucleus_that_adds_most": {"r²SCAN": 11.9, "LAK": 9.1, "HSE06": 9.4}}, "run_times": ["r²SCAN single point with spin, and hyperfine couplings, in VASP (168 atoms): 1,749 s on 16 vCPUs (Intel Xeon).", "LAK single point with spin, and hyperfine couplings, in VASP (168 atoms): 2,994 s on 16 vCPUs (AMD EPYC).", "HSE06 single point with spin, and hyperfine couplings, in VASP (168 atoms): 2,339 s on 32 vCPUs (Intel Xeon)."]}